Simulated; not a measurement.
{"formula": "Rb2PbCl6", "space_group": "Fm-3m", "property": "lattice thermal conductivity", "of": {"temperature_K": 300}, "method": {"name": "the phonons' Boltzmann equation with three-phonon, four-phonon and isotope scattering, and wave-like tunnelling between branches, on forces from r²SCAN+rVV10", "program": "The DFT code, phono3py 4.13 and FourPhonon 1.3, with our own scripts for the force constants", "known_error": "In our tests near 300 K, some in PBEsol, crystals that were too anharmonic for this method or had imaginary modes came out at 0.3 to 4 times the measured value."}, "notes": ["Wavevectors q are in the reciprocal axes of the conventional cell.", "The vibrations are calculated without spin–orbit coupling, which can shift them with such heavy atoms.", "The remaining notes are on the crystal's structure and ground state.", "The gap of a halide in r²SCAN+rVV10 is typically 25 to 35% too narrow, by our tests."], "caution": "Some of these results are doubtful; see the notes after them.", "values": {"conductivity_W_per_m_K": null}, "structure": {"cell": {"a": 10.131}, "sites": [["Rb", "8c", 0.25, 0.25, 0.25], ["Pb", "4a", 0, 0, 0], ["Cl", "24e", 0.2499, 0, 0]], "relaxed_in": "r²SCAN+rVV10", "starting_structure": "a measured one from the Crystallography Open Database"}, "ground_state": {"method": "r²SCAN+rVV10", "program": "dft", "energy_above_hull_meV_per_atom": 0, "magnetic_order": "none"}, "notes_on_the_results": {"notes": ["The conductivity isn't settled, since at 300 K the calculated widths of its phonons are on average 17.9% of their frequencies, counting none as over 100%, and we trust this perturbation theory only up to 8%. Without four-phonon scattering, whose calculated rates are unsure once they are so high, the mean width would be 10.0%. The fitted force constants give no imaginary phonon.", "The solution itself came to 0.32 W/(m K), as a mean over directions. That and the figures below may be far off, and count as no values. In our tests, crystals that were too anharmonic mostly came out at 0.4 to 0.9 times their measured conductivities, but CuI at 4 times. The force constants were fitted to the forces in 56 randomly displaced supercells, with Born charges found by perturbation theory with r²SCAN.", "The heat capacity is 1.38 MJ/(m³ K). In displacements as large as classical thermal motion's, the cubic forces are 23% of the harmonic ones. The strongest bonds set that figure, which says little of a loosely held atom. Over all the modes, most of which carry little heat, the phonons' widths are on average 17.9% of their frequencies, and would be 10.0% without four-phonon scattering. Four-phonon collisions make 35% of the scattering of those that carry the heat.", "Half of the heat is carried by phonons below 36 cm⁻¹, and nine tenths below 249, in a spectrum that reaches 298 and whose widest gap runs from 152 to 226. Half is carried by free paths of over 1.3 nm, in modes that hold 3.6% of the heat capacity. Half is carried by phonons that are faster than 1.4 km/s, and half by those that live longer than 0.93 ps. These medians follow whichever modes still carry the heat, so more scattering can raise them.", "By frequency, in steps of 50 cm⁻¹ from zero, the shares of the heat are 68, 8, 6, 0, 8 and 10%. By branch, counted from the lowest at each wavevector, the first 6 carry 21, 22, 9, 9, 3 and 5%, and the other 21 together 31%.", "These are the 8 modes with the largest shares of the heat on this mesh of 1,331 wavevectors, each with its number of equivalent wavevectors, its frequency, speed and lifetime, and their joint share: branch 1 at q = (3/11, 1/11, 1/11), ×24, 15 cm⁻¹, 1.6 km/s, 4.5 ps, 2.7%; branch 1 at q = (1/11, 1/11, 1/11), ×8, 8 cm⁻¹, 1.4 km/s, 13 ps, 2.7%; branch 2 at q = (1/11, 1/11, 1/11), ×8, 8 cm⁻¹, 1.4 km/s, 13 ps, 2.7%; branch 3 at q = (1/11, 1/11, 1/11), ×8, 15 cm⁻¹, 2.9 km/s, 2.4 ps, 2.1%; branch 2 at q = (3/11, 1/11, 1/11), ×24, 16 cm⁻¹, 1.6 km/s, 3.5 ps, 1.9%; branch 4 at q = (3/11, 1/11, 1/11), ×24, 27 cm⁻¹, 2.6 km/s, 1.2 ps, 1.8%; branch 1 at q = (4/11, 2/11, 0), ×24, 19 cm⁻¹, 1.6 km/s, 3.4 ps, 1.7%; branch 1 at q = (5/11, 3/11, 1/11), ×48, 23 cm⁻¹, 1.4 km/s, 2.2 ps, 1.6%. The modes nearest Γ also stand for the longer waves that the mesh misses, so their shares, and those of the lowest frequencies, depend on the mesh. The four-phonon rates are sampled at random, so the lifetime and share of a mode that is scattered mostly that way can be far off.", "It would be 45% higher without four-phonon scattering, 1% higher with one isotope of each element, and 1% lower by relaxation times, which treat every collision as resisting the flow. Tunnelling between modes gives 48% of it, or 0.15 W/(m K), which is left out of the shares of the heat above. Our own correction for the longest sound waves, which phono3py's mesh samples poorly, gives 3% of the conductivity. In grains of 100 nm, whose walls scatter every phonon, it is 0.32 W/(m K), or 100% as much. That includes 0.15 W/(m K) of tunnelling, which was calculated again with the walls' scattering added to the modes' widths. Of the heat in those grains, tunnelling aside, half is carried below 36 cm⁻¹ and nine tenths below 250, and the lowest three branches carry 51%. Tunnelling isn't calculated again for the mean values without four-phonon scattering and with one isotope of each element, but is held at 0.15 W/(m K).", "By the fitted force constants, the lowest optical mode at Γ is 17 cm⁻¹, with 100% of its kinetic energy on Cl; and the lowest mode of the waves that double the cell, at X, is 21 cm⁻¹, moving the atoms mostly across the wavevector, with 100% of its kinetic energy on Cl. Under 40 cm⁻¹ the fit can be off by tens of cm⁻¹, and can hide a weak instability. A mode can be low because its atoms are heavy, so these shares needn't show which atom is held most loosely.", "At 300 K its phonons are strongly damped. Heat then also shifts their frequencies, which is left out, and can change the value by a third or more.", "A separate calculation of its harmonic spectrum, by frozen waves, found no imaginary mode at its own wavevectors."]}, "run_times": {"this_property": ["Drawing of randomly displaced supercells: 1 s on 4 vCPUs (AMD EPYC).", "r²SCAN+rVV10 single point, 60 runs: from 6 s (27 atoms, 9 k-points) to 17 s (27 atoms, 32 k-points) on 16 vCPUs (AMD EPYC), summing to 11 min.", "r²SCAN DFPT permittivity and Born charges with their ground state (9 atoms, 5×5×5 k-mesh, further k-points of its own for the field's response): 11 s on 16 vCPUs (AMD EPYC).", "phono3py and FourPhonon, phonon Boltzmann transport with three-phonon scattering and randomly sampled four-phonon processes, after a fit of force constants to given forces (9 atoms, 1,331 three-phonon q-points): 66 s on 16 vCPUs (Intel Xeon).", "Together these used 3.1 vCPU-hours."]}}